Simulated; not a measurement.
{"formula": "Sr2TaVO6", "space_group": "I4/m", "property": "lattice thermal conductivity", "of": {"temperature_K": 600}, "method": {"name": "the phonons' Boltzmann equation with three-phonon, four-phonon and isotope scattering but none by spins, and wave-like tunnelling between branches, on forces from r²SCAN+U", "program": "The DFT code, phono3py 4.13 and FourPhonon 1.3, with our own scripts for the force constants", "known_error": "Our test against measurement left out runs that failed such a check."}, "notes": ["Ta and V are ordered here on sites with like surroundings, over which a real sample may mix them at random. The conductivity is the ordered model's. Scattering by disorder is left out, so the disordered alloy's may be several times lower, above all where it mixes unlike masses.", "The forces are those of the antiferromagnetic state that was calculated, at 0 K. Heat that the spins carry is left out, and so is their scattering of phonons. That scattering would lower the lattice's part, above all where the spins are disordered. In our test at 300 K, MnF₂, MnO and MnTe, and NiO and Fe₂O₃ with a U, came out at 0.7 to 1.4 times their measured conductivities, but Cr₂O₃ at 3.4 times.", "An element's sites are numbered in the order in which the structure lists them.", "Wavevectors q are in the reciprocal axes of the conventional cell.", "The values leave out spin–orbit coupling.", "The remaining notes are on the crystal's structure and ground state.", "In our tests on oxides, the gap in r²SCAN with a U missed measured ones by 0.5 eV on average, and was about as often too wide as too narrow.", "r²SCAN+U can choose the wrong magnetic order, or give one to a crystal that really has none."], "caution": "Some of these results are doubtful; see the notes after them.", "values": {"conductivity_W_per_m_K": null}, "structure": {"cell": {"a": 5.548, "c": 8.092}, "sites": [["Sr", "4d", 0, 0.5, 0.25], ["Ta", "2a", 0, 0, 0], ["V", "2b", 0, 0, 0.5], ["O", "4e", 0, 0, 0.2447], ["O", "8h", 0.2141, 0.286, 0]], "relaxed_in": "r²SCAN+U (U = 1 eV on V)", "starting_structure": "a calculated one from the Materials Project"}, "ground_state": {"method": "r²SCAN+U", "program": "dft", "energy_above_hull_meV_per_atom": 0, "magnetic_order": "antiferromagnetic"}, "notes_on_the_results": {"notes": ["Those differ slightly, which adds to the error of any difference between the runs, and can by itself fail a check.", "The conductivity isn't settled, since the fitted force constants miss the cubic forces by 34.7%, where the limit is 25%. That is a failure of the fit, which in a magnet or a metal can come of the electrons changing their state as the atoms move.", "The solution itself came to 2.97 W/(m K), as a mean over directions. That and the figures below may be far off, and count as no values. The force constants were fitted to the forces in 64 randomly displaced supercells, with Born charges found by perturbation theory with PBEsol+U, on the crystal as relaxed in that, with a U of 2.4 eV on V.", "By direction, the solution came to 2.94 W/(m K) in the plane of a and b, and 3.02 along c.", "The heat capacity is 3.12 MJ/(m³ K). In displacements as large as classical thermal motion's, the cubic forces are 20% of the harmonic ones. The strongest bonds set that figure, which says little of a loosely held atom. Over all the modes, most of which carry little heat, the phonons' widths are on average 5.6% of their frequencies. Four-phonon collisions make 17% of the scattering of those that carry the heat.", "Half of the heat is carried by phonons below 77 cm⁻¹, and nine tenths below 341, in a spectrum that reaches 834. Half is carried by free paths of over 6.5 nm, in modes that hold 1.2% of the heat capacity. Half is carried by phonons that are faster than 3.0 km/s, and half by those that live longer than 2.6 ps. These medians follow whichever modes still carry the heat, so more scattering can raise them.", "By frequency, in steps of 50 cm⁻¹ from zero, the shares of the heat are 27, 32, 9, 10, 4, 4, 4, 3 and 1%, with 4% above 450. By branch, counted from the lowest at each wavevector, the first 6 carry 19, 21, 20, 3, 1 and 1%, and the other 24 together 35%.", "These are the 8 modes with the largest shares of the heat on this mesh of 810 wavevectors, each with its number of equivalent wavevectors, its frequency, speed and lifetime, and their joint share: branch 3 at q = (1/9, 0, 0), ×4, 44 cm⁻¹, 6.4 km/s, 12 ps, 5.9%; branch 3 at q = (1/9, 0, 1/5), ×8, 67 cm⁻¹, 5.9 km/s, 5.1 ps, 4.4%; branch 1 at q = (1/9, 0, 0), ×4, 24 cm⁻¹, 3.5 km/s, 26 ps, 4.0%; branch 2 at q = (1/9, 0, 1/5), ×8, 39 cm⁻¹, 3.4 km/s, 9.2 ps, 2.7%; branch 2 at q = (1/9, 0, 0), ×4, 26 cm⁻¹, 3.8 km/s, 14 ps, 2.5%; branch 3 at q = (1/9, 1/9, 0), ×4, 61 cm⁻¹, 6.1 km/s, 6.2 ps, 2.5%; branch 3 at q = (0, 0, 1/5), ×2, 51 cm⁻¹, 5.9 km/s, 7.9 ps, 2.2%; branch 2 at q = (0, 0, 1/5), ×2, 30 cm⁻¹, 3.4 km/s, 21 ps, 2.0%. The modes nearest Γ also stand for the longer waves that the mesh misses, so their shares, and those of the lowest frequencies, depend on the mesh. The four-phonon rates are sampled at random, so the lifetime and share of a mode that is scattered mostly that way can be far off.", "It would be 18% higher without four-phonon scattering, the same with one isotope of each element, and 1% lower by relaxation times, which treat every collision as resisting the flow. Tunnelling between modes gives 23% of it, or 0.69 W/(m K), which is left out of the shares of the heat above. Our own correction for the longest sound waves, which phono3py's mesh samples poorly, gives 10% of the conductivity. In grains of 100 nm, whose walls scatter every phonon, it is 2.59 W/(m K), or 87% as much. That includes 0.69 W/(m K) of tunnelling, which was calculated again with the walls' scattering added to the modes' widths. Of the heat in those grains, tunnelling aside, half is carried below 95 cm⁻¹ and nine tenths below 361, and the lowest three branches carry 52%. With tunnelling, the conductivity within such a grain is 2.56 W/(m K) along a, 2.56 along b and 2.64 along c. Tunnelling isn't calculated again for the mean values without four-phonon scattering and with one isotope of each element, but is held at 0.69 W/(m K).", "By the fitted force constants, the lowest optical mode at Γ is 71 cm⁻¹, with 94% of its kinetic energy on O (51% on O1 and 43% on O2); and the lowest mode of the waves that double the cell, at q = (1/2, 1/2, 0), is 65 cm⁻¹, with 66% of its kinetic energy on O (33% on O2 and 32% on O1) and 34% on Sr. A mode can be low because its atoms are heavy, so these shares needn't show which atom is held most loosely.", "At 600 K its phonons are strongly damped. Heat then also shifts their frequencies, which is left out, and can change the value by a third or more.", "A separate calculation of its harmonic spectrum, by frozen waves, found no imaginary mode at its own wavevectors."]}, "run_times": {"this_property": ["Drawing of randomly displaced supercells: 2 s on 4 vCPUs (AMD EPYC).", "r²SCAN+U single point, 64 runs (spin-polarised): from 45 s (60 atoms, 6 k-points) to 10 min (100 atoms, 12 k-points) on 16 vCPUs (AMD EPYC), summing to 3.7 h.", "r²SCAN+U single point (60 atoms, 18 k-points, spin-polarised): 20 min on 16 vCPUs (AMD EPYC).", "r²SCAN+U single point, 3 runs (80 atoms, spin-polarised): from 17 min (2×2×2 k-mesh) to 34 min (12 k-points) on 32 vCPUs (AMD EPYC), summing to 71 min.", "r²SCAN+U single point, with its SCF unconverged, 3 runs (80 atoms, spin-polarised): from 9.1 min (2×2×2 k-mesh) to 16 min (12 k-points) on 16 vCPUs (AMD EPYC), summing to 41 min.", "PBEsol+U single point, 4 runs (20 atoms, spin-polarised): from 10 s (24 k-points, light settings) to 23 s (36 k-points) on 4 vCPUs (AMD EPYC), summing to 63 s.", "PBEsol+U single point (20 atoms, 192 k-points, spin-polarised): 22 s on 16 vCPUs (AMD EPYC).", "PBEsol+U search for the lowest filling of the orbitals, 2 runs (20 atoms, 12 k-points, spin-polarised, light settings): 8 to 49 s each on 4 vCPUs (AMD EPYC).", "PBEsol+U relaxation, 2 runs (20 atoms, spin-polarised): 19 s (150 k-points, 2 steps) and 34 s (72 k-points, 8 steps) on 16 vCPUs (AMD EPYC).", "PBEsol+U single point with band energies, 2 runs (20 atoms, 150 k-points, spin-polarised): 22 s (bands at 74 k-points) and 33 s (bands at 275 k-points) on 16 vCPUs (AMD EPYC).", "PBEsol+U DFPT permittivity and Born charges with their ground state (20 atoms, 150 k-points, further k-points of its own for the field's response, spin-polarised): 3.8 min on 16 vCPUs (AMD EPYC).", "phono3py and FourPhonon, phonon Boltzmann transport with three-phonon scattering and randomly sampled four-phonon processes, after a fit of force constants to given forces (10 atoms, 810 three-phonon q-points): 3.7 min on 16 vCPUs (AMD EPYC).", "Together these used 116 vCPU-hours."]}}